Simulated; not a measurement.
{"formula": "TiAgAl2", "space_group": "P4/mmm", "property": "relaxed structure and formation energy", "method": {"name": "r²SCAN", "program": "dft", "known_error": "On alloys and other crystals with few anions or none in our tests, it missed measured formation enthalpies by 0.05 eV per atom and volumes by 1.5% on average. Its competing phases and elements may have used any of our builds. Put on one zero, their energies agreed within 0.13 meV per atom in nine of ten, but about one magnetic run in fifty ended in another state."}, "notes": ["A learned potential took the relaxation's first steps, and DFT finished it. No distortion of lower symmetry was looked for, except any that an order of spins or orbitals brings, so the crystal may be unstable against one.", "The hull is built from a list of measured and predicted phases of these elements, in the same method. Most of those were relaxed by a learned potential and then loosely by DFT, which in a few left the potential's cell as it was.", "In our tests the cohesive energies of 22 transition metals missed by 0.4 eV per atom on average, and a compound carries its elements' errors in proportion.", "The states at the Fermi level are averaged over about 0.1 eV.", "The formation energy is relative to ω-Ti (lower in r²SCAN than its usual form), fcc Ag and fcc Al.", "Our list of phases has no other structure of this formula, so none was compared."], "values": {"formation_energy_eV_per_atom": -0.264, "energy_above_hull_meV_per_atom": 89, "cohesive_energy_eV_per_atom": 3.95, "band_gap_eV": 0.0, "states_at_fermi_level_per_eV_per_atom": 0.54, "unenhanced_sommerfeld_coefficient_mJ_per_K2_per_mol_of_atoms": 1.28, "density_g_per_cm3": 5.41, "volume_Å3_per_atom": 16.11, "magnetic_order": "none", "dimensions_of_bonding": 3, "is_polar": false, "nearest_neighbours_Å": {"Ti–Al": 2.8, "Ag–Al": 2.82}, "neighbours": {"Ti": "8 Al at 2.80 Å and 4 Ti at 2.88 Å [cuboctahedron]", "Ag": "8 Al at 2.82 Å and 4 Ag at 2.88 Å [cuboctahedron]", "Al": "4 Ti at 2.80 Å, 4 Ag at 2.82 Å and 4 Al at 2.88 Å [cuboctahedron]"}, "shortest_distances_of_other_pairs_Å": {"Ti–Ag": 3.89}, "lowest_mixture_of_other_formulas": [{"formula": "TiAl2", "space_group": "I4_1/amd", "share_of_atoms": 0.75, "formation_energy_eV_per_atom": -0.471, "structure_is_from": "the Materials Project"}, {"formula": "Ag", "share_of_atoms": 0.25}], "energy_above_that_mixture_meV_per_atom": 89}, "structure": {"cell": {"a": 2.879, "c": 7.771}, "sites": [["Ti", "1a", 0, 0, 0], ["Ag", "1b", 0, 0, 0.5], ["Al", "2h", 0.5, 0.5, 0.2483]], "relaxed_in": "r²SCAN", "before_relaxation": {"source": "a calculated one from the Alexandria database", "space_group": "P4/mmm", "cell": {"a": 2.888, "c": 7.87}, "sites": [["Ti", "1a", 0, 0, 0], ["Ag", "1b", 0, 0, 0.5], ["Al", "2h", 0.5, 0.5, 0.2456]]}}, "notes_on_the_results": {"notes": ["No lower state came from starting with parallel or opposed spins. The first, coarse run had moments, which died in the relaxation."]}, "run_times": {"relaxation_and_ground_state": ["The learned potential PET-MAD, first guess at the structure, which DFT may not use (4 atoms): 9 s on 4 vCPUs (AMD EPYC).", "r²SCAN single point, 10 runs: from 5 s (4 atoms, 486 k-points, light settings) to 21 s (8 atoms, 288 k-points, spin-polarised, light settings) on 4 vCPUs (Intel Xeon), summing to 1.8 min.", "r²SCAN relaxation, 2 runs (4 atoms, 588 k-points, spin-polarised, 5 steps): 16 to 22 s each on 4 vCPUs (Intel Xeon).", "r²SCAN relaxation (4 atoms, 3,072 k-points, 6 steps): 9 s on 16 vCPUs (Intel Xeon).", "r²SCAN single point with band energies (4 atoms, 726 k-points, bands at 288 k-points): 13 s on 4 vCPUs (Intel Xeon).", "Together these used 14 vCPU-minutes."]}}